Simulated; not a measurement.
{"formula": "CuSbO3F", "space_group": "P-1", "property": "electric field gradients and quadrupole couplings", "method": {"name": "r²SCAN+U (U = 3 eV on Cu)", "program": "dft", "known_error": "In our tests on 74 crystals, none a known magnet or with a U, 83 quadrupole couplings lay typically 10% from the measured ones, but small ones can be far off, and in four salts with nearly degenerate d orbitals Fe's Mössbauer splittings were mostly 1.6 to 3 times too large."}, "notes": ["The gradients are for atoms at rest. Vzz is the tensor's principal value of largest size. A coupling is the size of eQVzz/h, for the isotope's tabulated quadrupole moment Q (Stone, IAEA, INDC(NDS)-0833, 2021). A site's number counts its element's sites in the structure's order.", "Spin–orbit coupling is left out, which can move the gradients at and beside Sb. In our tests it moved some heavy elements' by next to nothing, and Bi's in Bi₂Se₃ by over half.", "The gradients are those of the magnetic state, whose order, uneven filling of the orbitals or slight distortion can give a site a gradient or an asymmetry that the structure's symmetry forbids. Where it makes a site's atoms differ, the largest is given. An NQR line leaves out the hyperfine field of that order, which would split it.", "The remaining notes are on the crystal's structure and ground state.", "In our tests on ten oxides and oxychlorides of divalent Cu, the gap in r²SCAN with a U missed measured ones by 0.4 eV on average, and was from 1.0 too narrow to 0.4 too wide.", "r²SCAN+U can choose the wrong magnetic order, or give one to a crystal that really has none."], "caution": "Some of these results are doubtful; see the notes after them.", "structure": {"cell": {"a": 3.864, "b": 6.594, "c": 6.672, "alpha": 59.8, "beta": 83.83, "gamma": 80.41}, "sites": [["Cu", "2i", 0.2271, 0.3461, 0.2005], ["Sb", "2i", 0.2415, 0.1843, 0.7787], ["O", "2i", 0.1761, 0.4054, 0.8921], ["O", "2i", 0.2481, 0.9111, 0.1332], ["O", "2i", 0.2886, 0.368, 0.4598], ["F", "2i", 0.337, 0.8922, 0.7387]], "relaxed_in": "r²SCAN+U (U = 3 eV on Cu)", "starting_structure": "a calculated one from the Open Quantum Materials Database"}, "values": {"sites": {"Cu": {"Vzz_1e21_V_per_m2": -12.4, "asymmetry": 0.19, "Vzz_axis": "at 81° to its shortest bond (to O)", "isotope": "63Cu", "quadrupole_coupling_size_MHz": 65.9, "highest_NQR_line_MHz": 33.2}, "Sb": {"Vzz_1e21_V_per_m2": -19.1, "asymmetry": 0.25, "isotope": "121Sb", "quadrupole_coupling_size_MHz": 251, "highest_NQR_line_MHz": 74.4}, "O1": {"Vzz_1e21_V_per_m2": 10.2, "asymmetry": 0.95, "isotope": "17O", "quadrupole_coupling_size_MHz": 6.34, "highest_NQR_line_MHz": 1.69}, "O2": {"Vzz_1e21_V_per_m2": -11.9, "asymmetry": 0.46, "isotope": "17O", "quadrupole_coupling_size_MHz": 7.39, "highest_NQR_line_MHz": 2.13}, "O3": {"Vzz_1e21_V_per_m2": 14.5, "asymmetry": 0.45, "isotope": "17O", "quadrupole_coupling_size_MHz": 8.97, "highest_NQR_line_MHz": 2.59}, "F": {"Vzz_1e21_V_per_m2": 12.6, "asymmetry": 0.53}}}, "ground_state": {"method": "r²SCAN+U", "program": "dft", "energy_above_hull_meV_per_atom": 125, "magnetic_order": "antiferromagnetic"}, "notes_on_the_results": {"notes": ["By Löwdin's projections, Cu's d orbitals hold 9.24 electrons, and dxy + dx²−y² − (dxz + dyz)/2 − dz² is −0.66, with z along the axis of Vzz. These counts move charge from anions to cations, so they compare only between sites with like neighbours, and to about 0.03 electron. A positive imbalance makes Vzz more positive, but uneven p orbitals, which aren't counted, often outweigh it.", "Where the asymmetry is near 1, Vzz's sign and axis say little.", "The remaining notes are on the crystal's structure and ground state.", "The electrons with a U may settle in several states, and this is the lowest that a search found in this cell."]}, "run_times": {"this_property": ["r²SCAN+U single point with electric field gradients (24 atoms, 150 k-points, spin-polarised): 52 s on 16 vCPUs (Intel Xeon).", "r²SCAN+U single point (24 atoms, 150 k-points, spin-polarised): 59 s on 16 vCPUs (AMD EPYC).", "Together these used 30 vCPU-minutes."]}}